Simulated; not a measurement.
{"formula": "Sr4FeSbO8", "space_group": "Cmmm", "property": "lattice thermal conductivity", "of": {"temperature_K": 300}, "method": {"name": "harmonic phonons by finite displacements in r²SCAN+U", "program": "Our DFT code for the forces and phonopy 4.13 for the interpolation, with our own scripts for the force constants and sums", "known_error": "In our tests of r²SCAN, 11 of 136 crystals with a measured structure had an imaginary mode, and in 7 crystals whose lowest mode was at 20i to 73i cm⁻¹, VASP's lay within 9 cm⁻¹ of it."}, "notes": ["Its magnetic state has less symmetry than its space group, as has any distortion that comes with it, which can split modes, and where it makes two kinds of one named point, the softer is listed.", "The values leave out spin–orbit coupling.", "The remaining notes are on the crystal's structure and ground state.", "In our tests on oxides, the gap in r²SCAN with a U missed measured ones by 0.5 eV on average, and was about as often too wide as too narrow.", "r²SCAN+U can choose the wrong magnetic order, or give one to a crystal that really has none."], "caution": "Some of these results are doubtful; see the notes after them.", "values": {"conductivity_W_per_m_K": null}, "structure": {"cell": {"a": 5.604, "b": 12.591, "c": 5.602}, "sites": [["Sr", "4i", 0, 0.3529, 0], ["Sr", "4j", 0, 0.1445, 0.5], ["Fe", "2a", 0, 0, 0], ["Sb", "2c", 0.5, 0, 0.5], ["O", "4i", 0, 0.161, 0], ["O", "4j", 0, 0.3404, 0.5], ["O", "8o", 0.2523, 0, 0.2543]], "relaxed_in": "r²SCAN+U (U = 2.5 eV on Fe)", "starting_structure": "a guess, made by putting other elements into another crystal's structure, and relaxing or resizing it with learned potentials"}, "ground_state": {"method": "r²SCAN+U", "program": "our DFT code", "energy_above_hull_meV_per_atom": 0, "magnetic_order": "antiferromagnetic"}, "notes_on_the_results": {"notes": ["No conductivity was calculated, since the Boltzmann equation needs every phonon to be real.", "There are imaginary modes at 1 of the 8 wavevectors that were calculated. The lowest calculated mode is 18i cm⁻¹ at Γ. It has 65% of its kinetic energy on O and 35% on Sr. O moves furthest. So the crystal would probably distort at 0 K, unless zero-point motion prevents it. Heat can make such a structure stable, which harmonic phonons can't show."]}, "run_times": {"this_property": ["Our DFT code, r²SCAN+U single point, 119 runs (spin-polarised): from 17 s (28 atoms, 48 k-points) to 61 s (56 atoms, 24 k-points) on 16 vCPUs (AMD EPYC), summing to 66 min.", "Our DFT code, PBEsol+U single point (28 atoms, 24 k-points, spin-polarised): 14 s on 4 vCPUs (AMD EPYC).", "Our DFT code, PBEsol+U single point (28 atoms, 120 k-points, spin-polarised): 23 s on 16 vCPUs (AMD EPYC).", "Our DFT code, PBEsol+U relaxation (28 atoms, 24 k-points, spin-polarised, 5 steps): 16 s on 16 vCPUs (AMD EPYC).", "Our DFT code, PBEsol+U single point with band energies, 3 runs (28 atoms, 120 k-points, spin-polarised): from 17 s (bands at 10 k-points) to 42 s (bands at 81 k-points) on 16 vCPUs (AMD EPYC), summing to 88 s.", "Our DFT code, PBEsol+U DFPT permittivity and Born charges with their ground state (28 atoms, 36 k-points, further k-points of its own for the field's response, spin-polarised): 75 s on 16 vCPUs (AMD EPYC).", "phonopy, phonon spectrum and thermal properties from given force constants (14 atoms): 9 s on 4 vCPUs (Intel Xeon).", "phonopy, phonon density of states from given force constants (14 atoms): 4 s on 4 vCPUs (Intel Xeon).", "Together these used 18 vCPU-hours."]}}